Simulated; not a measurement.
{"material": "amorphous Al₈₄Y₁₆ oxide", "family": "amorphous high-κ oxides", "design": {"base": "Al", "second": "Y", "second_percent": 16, "third": null, "third_percent": 0, "fourth": null, "fourth_percent": 0, "nitrogen": 0}, "nominal_atomic_percent": {"Al": 33.6, "O": 60.0, "Y": 6.4}, "method": "One cell of this glass, which learned potentials quenched from the melt and DFT then relaxed. One cell's values scatter about the glass's. Springs kept the hot anions from pairing. So fast a quench leaves more disorder than a real glass has, and the composition may really crystallise or unmix. VASP then calculated the cells in r²SCAN+rVV10 at one k-point, without spin. A cell counts as relaxed if no force is over 0.15 eV/Å. A learned potential proposes how the ions follow a strain or a field, and directions in which it slides are pinned. That can leave one cell's modulus a fifth too high. The moduli are Voigt's averages, an upper bound. Neighbours are counted within 1.32 times the cation's usual distance to its three nearest anions, and their means are over the cations. The mean bond length averages each kind of bond's median. The formation energy is from the elements' crystals and molecules, whose runs had their own cutoff and k-meshes, with no correction. The electrons' responses are plain r²SCAN's. The spectrum is of independent electrons on a finer mesh, with the empty bands raised by HSE06's shift. Tauc's line is fitted where α is 30,000 to 200,000 per cm, and no gap is given where it ends well below the cells' lowest transitions. The index is at 633 nm, from ε∞ in a finite field, with that spectrum's dispersion.", "check_against_measurements": {"summary": "Against measurements on dense films and bulk glasses of oxides and oxynitrides, this method's mean error, and its root-mean-square error in a change, were: density 1% low and 5% (45 cases); Young's modulus 18% low and 21% (29 cases); index 1% high and 3% (34 cases); dielectric constant κ 3% low and 37% (76 cases); Tauc gap 13% low and 23% (31 cases, and 1 with no value). Over amorphous materials of all sorts, they were 1% high and 2% for 50 bond lengths, and 1% high and 13% for 53 coordination numbers. No formation energy or thermal conductivity was compared.", "properties": {"density": {"bar": "met", "least_change_taken_as_resolved": "12%"}, "Young's modulus": {"bar": "missed, with an error in a change of 21% (23% among films), against a bar of 11% and 64% for predicting no change", "least_change_taken_as_resolved": "26%"}, "refractive index": {"bar": "missed, with an error in a change of 4.1% among films, against a bar of 3.5% and 19% for predicting no change", "least_change_taken_as_resolved": "7%"}, "dielectric constant κ": {"bar": "missed, with an error in a change of 37% (45% among films), against a bar of 15% and 90% for predicting no change", "least_change_taken_as_resolved": "57%"}, "Tauc gap": {"bar": "missed, with an error in a change of 23%, against a bar of 9% and 39% for predicting no change", "least_change_taken_as_resolved": "26%"}, "mean bond length": {"bar": "missed, with an error in a change of 2.7% among films, against a bar of 2% and 22% for predicting no change", "least_change_taken_as_resolved": "4%"}, "mean coordination number": {"bar": "missed, with an error in a change of 13% (15% among films), against a bar of 10% and 69% for predicting no change", "least_change_taken_as_resolved": "17%"}}}, "atoms_in_the_cell": {"Al": 33, "O": 60, "Y": 7}, "density_g_per_cm3": 3.762, "youngs_modulus_gpa": 165.467, "mean_coordination": 5.1, "mean_bond_length_angstrom": 1.968, "formation_energy_ev_per_atom": -3.359, "static_dielectric_constant": 10.993, "refractive_index": 1.766, "tauc_gap_ev": 5.724, "bulk_modulus_gpa": 138.427, "shear_modulus_gpa": 63.603, "electronic_dielectric_constant": 3.064, "hse06_gap_between_levels_at_gamma_ev": 5.37, "failures": [], "structure_from_the_learned_potential": {"cubic_cell_side_angstrom": 10.308, "positions_angstrom": {"Al": [[3.294, 1.474, 6.869], [1.578, 2.493, 2.196], [1.859, 3.148, 9.472], [7.376, 2.064, 8.295], [7.649, 8.571, 5.387], [1.023, 2.813, 4.999], [6.468, 2.416, 3.007], [8.856, 3.63, 3.0], [0.407, 6.16, 0.356], [9.223, 3.635, 10.16], [10.189, 8.201, 5.926], [7.424, 9.617, 2.716], [0.546, 0.196, 4.007], [7.797, 7.794, 0.328], [6.984, 9.461, 8.305], [3.413, 4.783, 1.382], [6.428, 4.682, 0.8], [2.453, 7.72, 1.336], [8.529, 0.913, 4.952], [4.843, 7.413, 9.642], [5.451, 10.2, 5.577], [3.882, 3.303, 4.228], [7.012, 3.177, 5.905], [5.947, 1.409, 0.327], [2.47, 8.558, 7.493], [9.256, 5.582, 5.696], [5.452, 7.066, 2.372], [3.271, 5.769, 6.283], [10.206, 8.478, 9.159], [2.757, 8.403, 4.663], [8.464, 6.639, 2.842], [5.885, 5.448, 5.234], [0.705, 4.427, 7.453]], "O": [[2.937, 7.505, 6.164], [8.833, 2.1, 9.292], [8.467, 7.257, 6.268], [0.481, 10.161, 9.575], [8.937, 5.233, 3.84], [4.43, 0.713, 0.594], [6.386, 9.077, 6.658], [5.007, 5.267, 1.852], [6.589, 3.48, 7.68], [8.306, 9.219, 1.153], [3.13, 4.967, 4.73], [0.68, 8.338, 7.535], [9.51, 5.282, 7.543], [1.478, 2.011, 0.506], [7.149, 6.656, 1.557], [4.821, 1.943, 3.368], [2.917, 3.578, 2.605], [5.548, 3.711, 4.922], [0.807, 2.746, 8.023], [4.98, 5.659, 6.755], [5.855, 3.114, 0.001], [9.376, 2.888, 1.44], [7.513, 4.928, 5.889], [0.064, 1.388, 5.322], [0.348, 4.216, 5.711], [5.807, 8.879, 2.445], [4.044, 9.582, 4.747], [6.505, 8.134, 9.4], [0.334, 6.694, 5.181], [9.119, 7.113, 9.681], [6.937, 10.279, 4.504], [9.932, 6.456, 1.909], [8.706, 9.48, 8.492], [0.468, 3.357, 3.357], [4.22, 7.495, 0.962], [7.916, 4.743, 10.037], [7.983, 1.695, 6.62], [3.672, 8.416, 8.755], [8.153, 8.151, 3.699], [9.083, 9.655, 5.791], [1.785, 1.046, 3.149], [1.154, 9.139, 4.879], [7.158, 3.883, 2.299], [6.51, 0.716, 9.045], [3.153, 4.13, 10.138], [2.389, 4.997, 7.58], [2.019, 5.887, 1.419], [9.256, 0.339, 3.227], [3.242, 2.199, 8.501], [2.346, 0.03, 7.332], [5.825, 6.694, 4.086], [2.378, 9.477, 1.363], [7.885, 2.518, 4.25], [2.716, 2.442, 5.436], [4.984, 1.271, 6.484], [2.662, 7.535, 3.186], [1.238, 7.633, 10.147], [5.542, 5.769, 9.516], [6.948, 1.093, 1.826], [0.443, 4.516, 9.87]], "Y": [[1.241, 5.644, 3.55], [9.48, 0.74, 0.836], [4.581, 4.042, 8.512], [7.541, 5.842, 8.131], [2.714, 0.174, 9.789], [4.04, 10.261, 2.56], [10.148, 0.737, 7.603]]}}, "structure_relaxed_by_dft": {"cubic_cell_side_angstrom": 10.296, "positions_angstrom": {"Al": [[3.293, 1.473, 6.855], [1.564, 2.495, 2.193], [1.869, 3.142, 9.457], [7.362, 2.062, 8.287], [7.627, 8.553, 5.372], [1.018, 2.807, 4.995], [6.461, 2.418, 2.993], [8.847, 3.628, 2.996], [0.403, 6.159, 0.344], [9.216, 3.633, 10.143], [10.167, 8.189, 5.925], [7.418, 9.609, 2.711], [0.539, 0.191, 4.002], [7.794, 7.775, 0.322], [6.978, 9.442, 8.295], [3.411, 4.78, 1.385], [6.423, 4.687, 0.799], [2.448, 7.71, 1.332], [8.515, 0.908, 4.944], [4.837, 7.403, 9.635], [5.442, 10.192, 5.574], [3.877, 3.305, 4.219], [6.995, 3.164, 5.894], [5.941, 1.402, 0.326], [2.468, 8.546, 7.486], [9.247, 5.568, 5.691], [5.447, 7.06, 2.373], [3.275, 5.767, 6.281], [10.191, 8.469, 9.144], [2.749, 8.394, 4.663], [8.453, 6.629, 2.841], [5.884, 5.443, 5.227], [0.701, 4.425, 7.453]], "O": [[2.931, 7.494, 6.159], [8.822, 2.101, 9.276], [8.447, 7.244, 6.257], [0.476, 10.149, 9.567], [8.93, 5.227, 3.836], [4.426, 0.7, 0.59], [6.375, 9.07, 6.651], [5.004, 5.263, 1.86], [6.591, 3.485, 7.672], [8.295, 9.203, 1.147], [3.137, 4.966, 4.728], [0.68, 8.329, 7.526], [9.493, 5.275, 7.539], [1.48, 2.01, 0.504], [7.14, 6.644, 1.552], [4.814, 1.948, 3.354], [2.906, 3.575, 2.604], [5.534, 3.708, 4.921], [0.812, 2.738, 8.011], [4.987, 5.661, 6.755], [5.854, 3.107, 0.002], [9.381, 2.892, 1.439], [7.509, 4.906, 5.869], [0.052, 1.386, 5.311], [0.342, 4.21, 5.71], [5.8, 8.871, 2.436], [4.035, 9.575, 4.746], [6.499, 8.117, 9.388], [0.333, 6.687, 5.18], [9.122, 7.099, 9.672], [6.923, 10.262, 4.494], [9.917, 6.447, 1.901], [8.698, 9.459, 8.481], [0.461, 3.353, 3.36], [4.217, 7.489, 0.967], [7.912, 4.745, 10.03], [7.965, 1.686, 6.607], [3.671, 8.396, 8.745], [8.144, 8.141, 3.687], [9.062, 9.639, 5.781], [1.774, 1.051, 3.149], [1.149, 9.129, 4.884], [7.155, 3.883, 2.294], [6.505, 0.707, 9.036], [3.156, 4.129, 10.129], [2.387, 4.989, 7.57], [2.017, 5.882, 1.414], [9.235, 0.331, 3.222], [3.245, 2.197, 8.487], [2.35, 0.03, 7.316], [5.827, 6.7, 4.088], [2.353, 9.467, 1.37], [7.872, 2.507, 4.239], [2.712, 2.44, 5.43], [4.99, 1.285, 6.476], [2.653, 7.529, 3.185], [1.246, 7.628, 10.126], [5.542, 5.758, 9.522], [6.951, 1.092, 1.818], [0.452, 4.51, 9.848]], "Y": [[1.234, 5.64, 3.54], [9.47, 0.738, 0.837], [4.58, 4.033, 8.509], [7.515, 5.822, 8.11], [2.706, 0.171, 9.779], [4.023, 10.248, 2.557], [10.134, 0.739, 7.59]]}}, "run_times": ["melt and quench on the learned potential PET-MAD-S 1.6 (with VASP's single points, to correct its pressure), 6 runs (100 atoms): 2,383 to 8,723 s each on 4 vCPUs (AMD EPYC, Intel Xeon).", "r²SCAN+rVV10 relaxation in VASP, 6 runs (100 atoms): 163 to 638 s each on 16 vCPUs (AMD EPYC, Intel Xeon).", "r²SCAN response to a field in VASP, 4 runs (100 atoms): 770 to 1,742 s each on 16 vCPUs (AMD EPYC, Intel Xeon).", "r²SCAN+rVV10 force constants in VASP, 4 runs (100 atoms): 373 to 624 s each on 16 vCPUs (AMD EPYC, Intel Xeon).", "r²SCAN+rVV10 elastic constants in VASP, 6 runs (100 atoms): 603 to 1,161 s each on 16 vCPUs (AMD EPYC, Intel Xeon).", "HSE06 levels in VASP, 4 runs (100 atoms): 166 to 264 s each on 16 vCPUs (AMD EPYC, Intel Xeon).", "r²SCAN optical spectrum in VASP, 4 runs (100 atoms): 353 to 592 s each on 16 vCPUs (AMD EPYC, Intel Xeon)."]}